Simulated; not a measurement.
{"formula": "BaRh2GeP", "space_group": "I4mm", "property": "Bader charges", "method": {"name": "r²SCAN, with Bader's analysis of the density", "program": "our DFT code", "known_error": "In our tests on over 100 crystals, our DFT code's and VASP's mean charges of an element differed by 0.01 e in the median, and by about 0.3 e at most, in perchlorates, where our DFT code's match a calculation with all the electrons."}, "notes": ["A Bader charge is not an oxidation state: in a salt it's usually smaller, and in an alloy it also counts how the atoms share the space.", "Our own script averages the atoms' charges, and gives any maximum of the density on a bond between two like atoms of a non-metal or metalloid to those atoms.", "Electrons between the atoms, as in an electride, count as an atom's unless the density has a maximum there."], "values": {"mean_charges_e": {"Ba": 1.32, "Rh": -0.36, "Ge": -0.16, "P": -0.44}, "mean_basin_volumes_Å3": {"Ba": 26.5, "Rh": 18.3, "Ge": 21.6, "P": 19.6}}, "structure": {"cell": {"a": 4.014, "c": 12.941}, "sites": [["Ba", "2a", 0, 0, 0], ["Rh", "4b", 0, 0.5, 0.2368], ["Ge", "2a", 0, 0, 0.3461], ["P", "2a", 0, 0, 0.6482]], "relaxed_in": "r²SCAN", "starting_structure": "a calculated one from the Open Quantum Materials Database"}, "ground_state": {"method": "r²SCAN", "program": "our DFT code", "energy_above_hull_meV_per_atom": 0, "magnetic_order": "none"}, "run_times": {"this_property": ["Our DFT code, r²SCAN single point with Bader charges (5 atoms, 864 k-points): 23 s on 4 vCPUs (AMD EPYC)."]}}